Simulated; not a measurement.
{"formula": "Mn5AuS8", "space_group": "F-43m", "property": "Bader charges", "method": {"name": "r²SCAN, with Bader's analysis of the density", "program": "our DFT code", "known_error": "In our tests on over 100 crystals, our DFT code's and VASP's mean charges of an element differed by 0.01 e in the median, and by about 0.3 e at most, in perchlorates, where our DFT code's match a calculation with all the electrons."}, "notes": ["Sites are numbered by element in the order of the structure's list, and are given only where an element's atoms differ by 0.05 e or more.", "A Bader charge is not an oxidation state: in a salt it's usually smaller, and in an alloy it also counts how the atoms share the space.", "Our own script averages the atoms' charges, and gives any maximum of the density on a bond between two like atoms of a non-metal or metalloid to those atoms.", "Electrons between the atoms, as in an electride, count as an atom's unless the density has a maximum there.", "The values leave out spin–orbit coupling.", "The remaining notes are on the crystal's structure and ground state.", "Without a U, r²SCAN can turn an insulating sulfide or selenide with moments into a metal, as r²SCAN did GaV₄S₈ in our tests, though most such metals had no gap in HSE06 either.", "r²SCAN can give a metal moments that are too large, or that the real one lacks, and can choose the wrong order.", "r²SCAN's large moments on Mn made several metals' volumes over 5% too large in our tests."], "caution": "The crystal's structure or ground state is in some doubt; see the notes after the results.", "values": {"mean_charges_e": {"Mn": 1.32, "Au": 0.27, "S": -0.86}, "charges_of_unlike_sites_e": {"Mn1": 1.21, "Mn2": 1.34, "S1": -0.72, "S2": -0.99}, "mean_basin_volumes_Å3": {"Mn": 10.7, "Au": 23.6, "S": 23.1}}, "structure": {"cell": {"a": 10.16}, "sites": [["Mn", "4a", 0, 0, 0], ["Mn", "16e", 0.6257, 0.6257, 0.6257], ["Au", "4c", 0.25, 0.25, 0.25], ["S", "16e", 0.3875, 0.3875, 0.3875], ["S", "16e", 0.8656, 0.8656, 0.8656]], "relaxed_in": "r²SCAN", "starting_structure": "a calculated one from the Alexandria database"}, "ground_state": {"method": "r²SCAN", "program": "our DFT code", "energy_above_hull_meV_per_atom": 34, "magnetic_order": "ferrimagnetic"}, "notes_on_the_results": {"notes": ["The remaining notes are on the crystal's structure and ground state.", "The Mn ions lie on a symmetry axis and, by a rough count from the net moment, may have their d level partly filled, and no run started from a Jahn–Teller distortion that alternates from ion to ion. So r²SCAN could have missed a gap that needs such a distortion, or an order of the orbitals or charges."]}, "run_times": {"this_property": ["Our DFT code, r²SCAN single point with Bader charges (14 atoms, 7×7×7 k-mesh, spin-polarised): 51 s on 4 vCPUs (AMD EPYC)."]}}